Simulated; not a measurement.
{"film": "densified amorphous SiO₂", "guest": "In", "charge": "+1", "method": "Plane-wave PAW DFT in our DFT code, at Γ, in fixed periodic cells with one added atom of the guest. Many starts were proposed by a learned potential, and r²SCAN found every structure here, with a cutoff of 330 eV, coarse grids and a held total spin. Energies are single points at those structures, with a free spin and the program's search for lower electronic states, in r²SCAN, r²SCAN+rVV10 and PBEsol at 570 eV, and in HSE06 and DD-PBE0 at 510 eV. (The cutoffs are smooth, and the program's warnings quote their upper ends, 10% higher.) Another method may prefer another site, spin or path than r²SCAN's. DD-PBE0 is PBE0 with 1/ε∞ of exact exchange, here 0.43. A full shell with a wide gap was tested for a magnetic state only in r²SCAN. There is no spin–orbit coupling, and no thermal or zero-point term. A cell's highest filled and lowest empty Kohn–Sham levels are given where they lie at the guest, shifted for its images, which can put them outside the gap.", "cells": "The film is modelled by 5 periodic cells, with no surface, which were chosen from 12 for a low energy and a wide gap. Each was built from chosen groups, with no dangling bond, by Wooten, Winer and Weaire's bond switching on our own rough springs, at a chosen 2.7 g/cm³, so its chemistry is assumed, and a deposited film has more defects. The learned potential PET-MAD-S 1.6 then relaxed each, with or without a brief anneal, and kept whichever of 40 or more local disturbances lowered it, and r²SCAN+rVV10 relaxed it to zero stress. This record uses 2 of them.", "check_against_measurements": "This film and charge haven't been checked. In the method's main check, which it missed, singly charged ions' barriers in SiO₂ and As₂Se₃ were about a quarter too low. Six looser comparisons were from 56% too low to 31% too high, and four disputed or doubtful measurements were missed by factors of 2 to 9.", "known_errors": "Cells' barriers scatter by a median 21% of their mean. A missed chain leaves a barrier too high, and a missed site too low. Searched twice as hard from another seed, 11 barriers under 2.8 eV moved by a mean of 7% (37% at worst). Higher ones are usually too high: 11 moved by a mean of 12% (39% at worst), mostly downwards. The RPA, at r²SCAN's structures, differed from 113 full shells' barriers by a mean of 4%, and VASP's r²SCAN from 14 barriers by 1%. In cells four times as large, 9 barriers at charge +1 moved by a mean of 1.4%, and 3 other saddles weren't found again. Real films have rarer and deeper traps, and other defects, than a few small cells do.", "film_alone": {"atoms_in_a_cell": {"Si": 40, "O": 80}, "density_g_per_cm3": 2.57, "r²SCAN_permittivity_at_Γ_as_a_median_of_three_cells": {"static": 4.32, "optical": 2.33}, "gap_at_Γ_eV": {"r²SCAN": 6.37, "r²SCAN+rVV10": 6.26, "PBEsol": 5.62, "HSE06": 7.54, "DD-PBE0": 10.23}}, "definitions": "A cell's barrier is the highest top on the lowest chain of hops found that takes the guest from its lowest site to a site at least 10 Å away, and counts from the lowest site. The search, in r²SCAN, pulled the guest from the low sites in many directions, ran elastic bands between some of them, converged the saddles that mattered, and relaxed to both sides of each. The other methods were run only at the first site and r²SCAN's one or two highest tops, so they can miss their own highest. It's that atom's own barrier, with no field and no other defect. The charge is the whole cell's, and the barrier has no correction for its images. The film's strain energy is that of its atoms as they stand, with the guest taken away, over the untouched film. Its lasting change compares the last site with the first, each emptied and relaxed. Two of the film's atoms count as bonded up to 0.33 Å over their covalent radii's sum, unless both are Si, Ge, B or P and they share two or more N, O or C neighbours. A bond is listed as broken or made only if their distance also changes by over 0.5 Å, and a metal's contacts with metals, Si or Ge aren't listed.", "this_charge's_mean_energy_over_the_stablest_at_mid-gap_eV": {"r²SCAN": 0.0, "HSE06": 0.0}, "mean_barrier_eV": {"r²SCAN": 2.36, "r²SCAN+rVV10": 2.34, "PBEsol": 2.07, "HSE06": 2.43, "DD-PBE0": 2.46}, "methods_spread_percent_of_r²SCAN's": 17, "methods_agree_on_the_cells'_order": true, "rates": {"about": "log₁₀ of the rate a second of such a move, from each method's mean barrier, with an assumed prefactor of 10¹³ a second, no field, and the film and the charge unchanged. An error of 0.2 eV is 1.5 powers of ten at 400 °C.", "100 °C": {"r²SCAN": -18.9, "r²SCAN+rVV10": -18.6, "PBEsol": -15.0, "HSE06": -19.8, "DD-PBE0": -20.2, "r²SCAN's_slowest_and_fastest_cells": [-24.5, -13.2]}, "400 °C": {"r²SCAN": -4.7, "r²SCAN+rVV10": -4.5, "PBEsol": -2.5, "HSE06": -5.2, "DD-PBE0": -5.4, "r²SCAN's_slowest_and_fastest_cells": [-7.8, -1.5]}}, "by_cell": {"cell 1": {"search": "188 pulls and 8 bands met 17 sites and 14 converged saddles, in 4,494 force calls, of which the last 3,727 gained little or nothing.", "barrier_eV": {"r²SCAN": 2.77, "r²SCAN+rVV10": 2.75, "PBEsol": 2.46, "HSE06": 2.85, "DD-PBE0": 2.91}, "r²SCAN": {"lowest_site": {"film's_bonds_changed": "none", "neighbours_Å": "O 2.65, O 2.67", "guest's_Bader_charge_e": 0.91, "cell's_moment_μB": 0, "highest_filled_level": {"over_the_film's_valence_edge_eV": 0.41, "share_on_the_guest": 0.58}, "lowest_empty_level": {"over_the_film's_valence_edge_eV": 5.46, "share_on_the_guest": 0.52}, "film's_strain_energy_eV": 0.35, "atoms_within_3.6_Å_of_the_guest_xyz": "O 2.19 -1.50 -0.09; O -2.48 -0.60 0.75; O 0.70 -1.68 1.97; O 1.76 1.50 -1.59; O -1.85 -1.75 -1.58; O 1.40 2.60 0.70; Si -3.04 -1.11 -0.70; O -1.92 1.36 2.36; Si 1.92 -2.46 1.19; Si 2.56 2.24 -0.36; O -0.62 1.62 -2.99; Si 0.65 2.43 -2.38; O 1.60 -1.60 -2.65"}, "highest_top": {"distance_from_the_lowest_site_Å": 8.4, "film's_bonds_changed_since_then": "none", "neighbours_Å": "O 2.28, O 2.43, O 2.47, O 2.66", "guest's_Bader_charge_e": 0.88, "cell's_moment_μB": 0, "highest_filled_level": {"over_the_film's_valence_edge_eV": 1.62, "share_on_the_guest": 0.52}, "lowest_empty_level": {"over_the_film's_valence_edge_eV": 4.97, "share_on_the_guest": 0.52}, "film's_strain_energy_eV": 1.54, "atoms_within_3.6_Å_of_the_guest_xyz": "O 2.05 -0.42 -0.90; O -2.18 -0.82 -0.68; O -0.06 2.13 1.24; O -0.10 -2.50 -0.89; O -1.99 0.37 1.78; Si 2.45 1.11 -1.33; Si -1.01 1.52 2.42; O 2.21 2.11 -0.07; Si -1.65 -2.27 -1.26; Si -2.99 -0.32 0.68; Si 2.87 -1.60 -0.11; O 1.48 1.55 -2.54; O 1.89 -2.67 0.62; Si 0.44 -3.32 0.42; Si 1.24 3.03 0.82; O -0.55 -2.98 1.64"}, "hops": [{"top_eV": 2.64, "neighbours_at_the_top_Å": "O 2.44, O 2.47, O 2.47, O 2.60, O 2.63", "next_site_eV": 0.8, "neighbours_there_Å": "O 2.40, O 2.63, O 2.67", "guest_moves_Å": 5.3, "film's_largest_move_Å": 0.3}, {"top_eV": 1.37, "neighbours_at_the_top_Å": "O 2.45, O 2.48", "next_site_eV": 0.23, "neighbours_there_Å": "O 2.59, O 2.63", "guest_moves_Å": 4.0, "film's_largest_move_Å": 0.3}, {"top_eV": 2.77, "neighbours_at_the_top_Å": "O 2.28, O 2.43, O 2.47, O 2.66", "next_site_eV": 0.27, "neighbours_there_Å": "O 2.57, O 2.68", "guest_moves_Å": 7.5, "film's_largest_move_Å": 0.2, "lesser_sites_passed": 1}], "film's_bonds_changed_at_the_end": "none", "lasting_change_in_the_film_eV": 0.0}}, "cell 2": {"search": "193 pulls and 6 bands met 15 sites and 6 converged saddles, in 4,098 force calls, of which the last 3,692 gained little or nothing.", "barrier_eV": {"r²SCAN": 1.94, "r²SCAN+rVV10": 1.92, "PBEsol": 1.68, "HSE06": 2.01, "DD-PBE0": 2.0}, "r²SCAN": {"lowest_site": {"film's_bonds_changed": "none", "neighbours_Å": "none (the nearest is O at 2.74)", "guest's_Bader_charge_e": 0.92, "cell's_moment_μB": 0, "highest_filled_level": {"over_the_film's_valence_edge_eV": -0.55, "share_on_the_guest": 0.54}, "lowest_empty_level": {"over_the_film's_valence_edge_eV": 4.93, "share_on_the_guest": 0.54}, "film's_strain_energy_eV": 0.24, "atoms_within_3.6_Å_of_the_guest_xyz": "O -1.19 2.00 1.46; O 0.79 2.81 -0.06; O -2.96 -0.51 -0.28; O 0.73 -1.01 2.76; O 0.05 -2.83 -1.60; O 2.75 0.41 1.70; Si -0.38 3.35 0.96; O -0.87 1.55 -3.12"}, "highest_top": {"distance_from_the_lowest_site_Å": 7.1, "film's_bonds_changed_since_then": "none", "neighbours_Å": "O 2.40, O 2.50", "guest's_Bader_charge_e": 0.89, "cell's_moment_μB": 0, "highest_filled_level": {"over_the_film's_valence_edge_eV": 0.64, "share_on_the_guest": 0.54}, "lowest_empty_level": {"over_the_film's_valence_edge_eV": 5.1, "share_on_the_guest": 0.58}, "film's_strain_energy_eV": 0.92, "atoms_within_3.6_Å_of_the_guest_xyz": "O -0.31 -2.01 -1.28; O -0.60 2.41 0.28; O 1.22 1.36 2.09; Si 0.87 -2.72 -0.39; Si -0.08 2.30 1.85; O 2.26 -1.87 -0.43; O 0.30 -2.76 1.12; O -0.16 2.13 -2.20; Si -1.37 2.49 -1.17; O -2.49 1.30 -1.33; O 3.17 0.28 0.78; O -1.34 1.61 2.57; Si -1.80 -2.29 -1.89; O -2.24 -0.94 -2.61; Si 2.67 0.65 2.29"}, "hops": [{"top_eV": 1.53, "neighbours_at_the_top_Å": "O 2.38, O 2.55, Si 2.85", "next_site_eV": 1.31, "neighbours_there_Å": "O 2.42, O 2.54, Si 2.90", "guest_moves_Å": 3.5, "film's_largest_move_Å": 0.5}, {"top_eV": 1.89, "neighbours_at_the_top_Å": "O 2.30, O 2.64", "next_site_eV": 0.42, "neighbours_there_Å": "O 2.50", "guest_moves_Å": 3.7, "film's_largest_move_Å": 0.5}, {"top_eV": 1.94, "neighbours_at_the_top_Å": "O 2.40, O 2.50", "next_site_eV": 0.28, "neighbours_there_Å": "none (the nearest is O at 2.79)", "guest_moves_Å": 4.7, "film's_largest_move_Å": 0.2}, {"top_eV": 1.18, "neighbours_at_the_top_Å": "O 2.34, O 2.63", "next_site_eV": 0.83, "neighbours_there_Å": "O 2.55, O 2.64", "guest_moves_Å": 3.2, "film's_largest_move_Å": 0.2}], "film's_bonds_changed_at_the_end": "none", "lasting_change_in_the_film_eV": 0.0}}}, "run_times": ["further relaxations at one charge, in r²SCAN at the searches' cutoff, in our DFT code, 2 runs (121 atoms): 490 to 536 s each on 8 vCPUs (AMD EPYC).", "a stretch of the search for hops, in r²SCAN at the searches' cutoff, in our DFT code, 2 runs (121 atoms): 4,137 to 5,247 s each on 16 vCPUs (AMD EPYC).", "single points in r²SCAN, with the search for lower states, in our DFT code, 5 runs (120 to 121 atoms): 279 to 628 s each on 8 vCPUs (AMD EPYC, Intel Xeon).", "single points in r²SCAN, then r²SCAN+rVV10, then PBEsol, with the search for lower states, in our DFT code, 6 runs (121 atoms): 63 to 470 s each on 8 vCPUs (AMD EPYC, AMD EPYC 9755, Intel Xeon).", "single points in HSE06, then DD-PBE0, with the search for lower states, in our DFT code, 6 runs (121 atoms): 15 to 18 s each on one H100.", "relaxations of the film with the guest taken out, in r²SCAN at the searches' cutoff, in our DFT code, 2 runs (120 atoms): 172 to 247 s each on 4 vCPUs (Intel Xeon)."]}